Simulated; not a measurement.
{"formula": "Cs2(O2)Br", "space_group": "C2/m", "property": "effective masses", "method": {"name": "r²SCAN+rVV10 without spin–orbit coupling or phonons, as the bare bands' conductivity masses, averaged over each edge's carriers at 300 K", "program": "The DFT code and BoltzTraP2 26.3.1"}, "notes": ["A carrier's mass is the harmonic mean over directions.", "The distance to the next band is the least at one k-point, among the states within 0.1 eV of the edge.", "The moments are held in their order, which a real crystal may have lost at 300 K. Another order, even of nearly the same energy, can halve or double a heavy mass.", "Values are capped at 50 mₑ. A heavier mass is only rough, and the interpolation's noise can make it far too light.", "The remaining notes are on the crystal's structure and ground state.", "Where the moments lie on non-metals, the gap in r²SCAN+rVV10 can be far narrower than a hybrid functional's.", "r²SCAN+rVV10 can choose the wrong magnetic order, or give one to a crystal that really has none."], "caution": "Some of these results are doubtful; see the notes after them.", "structure": {"cell": {"a": 7.748, "b": 5.202, "c": 8.14, "beta": 96.81}, "sites": [["Cs", "4i", 0.3309, 0, 0.7258], ["Br", "2a", 0, 0, 0], ["O", "4h", 0, 0.1277, 0.5]], "relaxed_in": "r²SCAN+rVV10", "starting_structure": "a calculated one from the Alexandria database"}, "values": {"electron_mass_mₑ": 31, "electron_masses_by_direction_mₑ": {"along b": 10, "at 18° from c": "over 50", "at 18° from the normal to the bc plane": "over 50"}, "electron_density_of_states_mass_mₑ": 19, "effective_density_of_conduction_states_at_300_K_per_cm3": 2.1e+21, "distance_to_the_next_conduction_band_of_its_spin_eV": 2.36, "hole_mass_mₑ": 12, "hole_masses_by_direction_mₑ": {"along b": 5.5, "at 2° from a": 19, "at 2° from the normal to the ab plane": "over 50"}, "hole_density_of_states_mass_mₑ": 9.2, "effective_density_of_valence_states_at_300_K_per_cm3": 7.1e+20, "distance_to_the_next_valence_band_of_its_spin_eV": 0.45}, "ground_state": {"method": "r²SCAN+rVV10", "program": "dft", "energy_above_hull_meV_per_atom": 36, "magnetic_order": "antiferromagnetic", "kind_of_order_is_decided_in_this_method": false}, "notes_on_the_results": {"notes": ["Electrons: 10.5 mₑ along b, 2500 at 18° from c and 7200 at 18° from the normal to the bc plane, with a harmonic mean of 31.2. Their density-of-states mass, with all bands and valleys, is 19.2 mₑ. At the edge's own wavevector, the next band of its spin lies 3.14 eV higher. Among the states within 0.1 eV of the edge, that vertical distance falls to about 2.36 eV.", "Holes: 5.49 mₑ along b, 18.7 at 2° from a and 180 at 2° from the normal to the ab plane, with a harmonic mean of 12.4. Their density-of-states mass, with all bands and valleys, is 9.25 mₑ. At the edge's own wavevector, the next band of its spin lies 0.52 eV lower. Among the states within 0.1 eV of the edge, that vertical distance falls to about 0.45 eV.", "The gap of these bands, 1.02 eV, is well under HSE06's, 2.74, so their edges may be other states than the real ones, or have other shapes.", "The magnetic cell is twice as large as the crystal's primitive cell. That folds the bands, so the next band can be the same one, brought from another wavevector.", "The remaining notes are on the crystal's structure and ground state.", "The magnetic order is undecided, since the lowest states are too close to rank with confidence.", "The gap depends on the order: in r²SCAN+rVV10 and on the same k-points, another state, with a net moment of 1.0 μB per formula unit, has a gap that is 0.23 eV narrower."], "on_the_method": {"known_error": "We have no test on magnets or on bands as narrow as its electrons' and holes', whose masses depend strongly on the functional, and whose real carriers often hop as small polarons."}}, "run_times": {"this_property": ["r²SCAN+rVV10 single point with band energies, 5 runs (10 atoms, 128 k-points, spin-polarised): from 10 s (bands at 50 k-points) to 28 s (bands at 320 k-points) on 16 vCPUs (AMD EPYC), summing to 97 s.", "BoltzTraP2, band interpolation and Boltzmann transport (10 atoms, 6 bands, 142 irreducible k-points): 4 s on 4 vCPUs (AMD EPYC).", "Together these used 26 vCPU-minutes."]}}